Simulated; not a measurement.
{"fragment": "CH3C(CH2)(CH3)N", "formula": "C4H8N", "covered_by": "B*, 26 in the cell, or 23.2 a nm²", "face": "Mo(110)", "about": "Part of a network of reactions for the thermal atomic layer deposition of Mo on itself. The slab was cut from the crystal at rev-vdW-DF2's lattice (a = 3.149 Å), and is 6.7 Å thick, with its lowest 50% of atoms held. In rev-vdW-DF2's tests of this slab with Cl, CO and an adatom, a finer k-mesh than the energies' moved an energy of adsorption by up to 0.03 eV (1.5%), a wider cell (where the site was the same) by 0.02 eV (0.8%), and more held layers by 0.02 eV (0.9%), where the percentages are of those energies' mean size. ", "method": "Plane-wave PAW DFT in our DFT code. rev-vdW-DF2 made the structures and vibrations, from starts that learned potentials proposed, and r²SCAN+rVV10, optB88-vdW and RPBE are single points on those structures. optB88-vdW is close kin to rev-vdW-DF2, so their agreement shows little. RPBE has no dispersion, so it binds large fragments too weakly, to the slab and to each other. A star marks what is adsorbed. Energies are electronic, with no zero-point energy unless they say so. PET-MAD ran with D3 dispersion. The slab is Mo64, with its lowest 32 atoms held, in a cell of 1.12 nm² by 25 Å, with a dipole correction. Its k-mesh is 2×2 shifted for structures and 3×3 for energies, which are extrapolated from a Gaussian smearing of 0.2 eV. Each energy had a search for lower electronic states. rev-vdW-DF2's also tested for a magnet, and the other methods have spin only where it found one. In a bond or a structure the slab's atoms are marked (s) and the layer's (l), and z is from the slab's highest atom under the layer alone. Atoms count as bonded within 1.22 times the sum of their covalent radii plus 0.1 Å, and hollows of different stacking aren't told apart. Wavenumbers are with the slab held still, so by the reduced mass the stretch of a bond to one of its atoms is too low, by up to about half where that atom is much the lighter. The layer is held still too, so the stretch of a heavy atom's bond to one of its light atoms can be several times too low. The layer serves as the surface. Its atoms stay near their places in the lowest arrangement found in which all touch the slab, and none of the slab's moves by over about 1.8 Å. Each energy is taken against that layer alone. Whatever the equation names is added to the whole layer. Whether such a layer would form, or last at a process's temperature, isn't tested here.", "the_layer_alone_in_rev-vdW-DF2": {"copies_by_their_bonds": {"B to 3 Mo": 22, "B to 4 Mo": 4}, "contacts_of_bonding_length_between_copies": {"B–B": 40}}, "known_errors": ["Against 9 binding energies of H, O and small molecules on Ru, Rh and Ir, derived from measurements, the mean absolute error was 0.33 eV (29% of the mean size) in rev-vdW-DF2, 0.49 (43%) in r²SCAN+rVV10, 0.33 (29%) in optB88-vdW and 0.29 (25%) in RPBE. In rev-vdW-DF2, all of them were too strong. RPBE's error is mostly that of NH₃ and two alkanes, which it binds too weakly or not at all. In rev-vdW-DF2, 7 differences between them of over 0.2 eV (0.61 on average) were 25% off, and 100% had the right sign. So rev-vdW-DF2 missed our pass mark (0.2 eV and 25%, with differences under 50% off and 85% right in sign). Trends between faces are barely tested. No measured case had a halogen, a precursor or a large ligand, or was on Mo or a compound.", "That check is of clean faces. Among spectators only two values were checked, water's binding among O on Ru and CO's barrier to burning among O on Rh (with 0.44 of a layer, against the measured 0.5), and the mean absolute error was 0.18 eV (20% of the mean size) in rev-vdW-DF2, 0.33 (37%) in r²SCAN+rVV10, 0.18 (21%) in optB88-vdW and 0.27 (30%) in RPBE. These are too few for a pass.", "A lower arrangement may exist. A fragment that is no step's reactant has seldom had such a start.", "Of 161 random states and tops on covered faces, a search twice as long from another seed found one lower by over 0.1 eV for 29 (18%), by 1.12 eV at most, and only a higher one for 25. It found one for 1 of the 2 that had none.", "In 14 random cases with no spin in the narrower cells, VASP's r²SCAN+rVV10 gave the saddles' heights over their two ends within 0.008 eV of this program's on average (1.0% of their mean size), and 0.04 eV at worst."], "search": "The learned potential PET-MAD relaxed 112 starts, and then 96 changes to the lowest. Another learned potential relaxed the lowest again, with more starts. DFT relaxed 5 of the proposed structures.", "reaction": "4 CH4(g) + NH3(g) → CH3C(CH2)(CH3)N* + 5.5 H2(g)", "its_energy_eV": {"covered": {"rev-vdW-DF2": 1.52, "r²SCAN+rVV10": 2.02, "optB88-vdW": 1.39, "RPBE": 3.5, "range": "2.11 eV, 100% of their mean size (0.63 eV without RPBE)", "signs": "agree"}, "clean": {"rev-vdW-DF2": 1.12, "r²SCAN+rVV10": 1.37, "optB88-vdW": 1.1, "RPBE": 3.08}}, "rise_from_the_clean_face_eV": {"rev-vdW-DF2": 0.4, "r²SCAN+rVV10": 0.64, "optB88-vdW": 0.29, "RPBE": 0.42, "range": "0.35 eV, 80% of their mean size (0.35 eV without RPBE)", "signs": "agree"}, "in_rev-vdW-DF2": {"bonded": "C to 1 B; N to 2 B and 1 Mo", "bonded_on_the_clean_face": "C to 2 Mo; H to 1 Mo; N to 3 Mo", "bonds_to_the_slab_Å": {"C1–B(l)": [1.62], "N13–B(l)": [1.42, 1.47], "N13–Mo(s)": [2.25]}, "own_bonds_Å": {"C1–C4": 1.55, "C4–C5": 1.53, "C4–C9": 1.53, "C4–N13": 1.5}, "bader_charge_e": -1.88, "bader_charges_e": {"C1": -0.5, "C4": 0.32, "C5": 0.02, "C9": 0.02, "N13": -1.85}, "work_function_eV": {"the_layer_alone": 5.95, "with_it": 5.05}, "structure_Å": "C1 0.00 0.00 3.41; H2 0.24 -0.86 4.05; H3 -0.98 0.37 3.73; C4 1.07 1.12 3.59; C5 0.58 2.21 4.54; H6 -0.38 2.63 4.22; H7 0.45 1.78 5.55; H8 1.32 3.03 4.61; C9 2.43 0.61 4.06; H10 3.19 1.40 3.98; H11 2.35 0.32 5.12; H12 2.77 -0.27 3.50; N13 1.17 1.74 2.23; B(l) -0.09 -0.48 1.86; Mo(s) 1.30 0.73 0.22; B(l) -0.02 2.18 1.48; B(l) 1.89 2.71 1.49"}, "run_times": ["a search for a fragment's layers with the learned potential PET-MAD (90 atoms): 1,291 s on 16 vCPUs (AMD EPYC).", "anneals by molecular dynamics, and relaxations with a learned potential, and not DFT (90 atoms): 108 s on one shared H100.", "relaxations with a learned potential, and not DFT, 2 runs (90 to 103 atoms): 1 to 39 s each on one shared H100.", "rev-vdW-DF2 relaxation of a slab in our DFT code, 10 runs (90 to 103 atoms): 45 to 226 s each on 16 vCPUs (AMD EPYC).", "rev-vdW-DF2 single point on a slab in our DFT code, with a search for lower electronic states, 4 runs (90 to 103 atoms): 34 to 675 s each on 16 vCPUs (AMD EPYC, Intel Xeon).", "a search for a fragment's poses with the learned potential PET-MAD (103 atoms): 672 s on 16 vCPUs (Intel Xeon).", "r²SCAN+rVV10 single point on a slab in our DFT code, with a search for lower electronic states, 2 runs (90 to 103 atoms): 268 to 495 s each on 16 vCPUs (Intel Xeon).", "optB88-vdW single point on a slab in our DFT code, with a search for lower electronic states, 2 runs (90 to 103 atoms): 79 to 139 s each on 16 vCPUs (Intel Xeon).", "RPBE single point on a slab in our DFT code, with a search for lower electronic states, 2 runs (90 to 103 atoms): 94 to 146 s each on 16 vCPUs (Intel Xeon).", "rev-vdW-DF2 force constants of an adsorbate by finite differences in our DFT code, 3 runs (103 atoms): 443 to 805 s each on 16 vCPUs (AMD EPYC, Intel Xeon)."]}